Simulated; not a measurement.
{"formula": "RuRh2Pt9", "space_group": "P4/mmm", "property": "band gap", "method": {"name": "HSE06, without phonons or spin–orbit coupling", "program": "dft", "known_error": "In our tests HSE06 closed several narrow gaps, of up to 0.3 eV, and an optical one of 0.75 eV. A zero can also be false where the real crystal has a lower symmetry."}, "notes": ["The remaining notes are on the crystal's structure and ground state.", "The magnetic orders were compared without spin–orbit coupling, which is strong on Ru, and can change which is lowest.", "r²SCAN can give a metal moments that are too large, or that the real one lacks, and can choose the wrong order."], "caution": "Some of these results are doubtful; see the notes after them.", "values": {"band_gap_eV": 0.0}, "structure": {"cell": {"a": 3.914, "c": 11.71}, "sites": [["Ru", "1a", 0, 0, 0], ["Rh", "2g", 0, 0, 0.3345], ["Pt", "1c", 0.5, 0.5, 0], ["Pt", "2e", 0, 0.5, 0.5], ["Pt", "2h", 0.5, 0.5, 0.3328], ["Pt", "4i", 0, 0.5, 0.1656]], "relaxed_in": "r²SCAN", "starting_structure": "a calculated one from the Alexandria database"}, "ground_state": {"method": "r²SCAN", "program": "dft", "energy_above_hull_meV_per_atom": 24, "band_gap_eV": 0.0, "band_gap_with_spin_orbit_eV": 0.0, "magnetic_order": "antiferromagnetic"}, "notes_on_the_results": {"notes": ["The moments change markedly in HSE06: one on Rh is 1.37 μB, against 0.48 μB in r²SCAN.", "In a metal a hybrid usually overstates the moments of d electrons, so the larger moment needn't be the right one."]}, "run_times": {"this_property": ["HSE06 single point with band energies (24 atoms, 48 k-points, bands at 8 k-points, spin-polarised): 36 min on 32 vCPUs (Intel Xeon).", "HSE06 single point (24 atoms, 48 k-points, spin-polarised): 10 min on 16 vCPUs (AMD EPYC).", "Together these used 22 vCPU-hours."]}}